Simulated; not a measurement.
{"formula": "Fe2B", "space_group": "I4/mcm", "property": "plasma frequency and Fermi velocity", "method": {"name": "r²SCAN", "program": "The DFT code and BoltzTraP2 26.3.1", "known_error": "In our tests on 28 metals, its plasma frequencies missed the measured ones by 13% in the median and were mostly too high, most of all in the magnets Fe and FeSn, at 1.7 and 2.6 times the measured."}, "notes": ["BoltzTraP2 interpolated the bands from 349 irreducible k-points. The sums over the Fermi surface are at 300 K, without spin–orbit coupling. The plasma frequency is Drude's, unscreened. All electrons are taken to have one mean free path λ, which isn't calculated. Correlations that make electrons heavier are left out.", "These are the figures of the magnetic order that is given, and can change much with that order.", "The remaining notes are on the crystal's structure and ground state.", "r²SCAN can give a metal moments that are too large, or that the real one lacks, and can choose the wrong order."], "caution": "The crystal's structure or ground state is in some doubt; see the notes after the results.", "structure": {"cell": {"a": 5.095, "c": 4.231}, "sites": [["Fe", "8h", 0.1676, 0.6676, 0], ["B", "4a", 0, 0, 0.25]], "relaxed_in": "r²SCAN", "starting_structure": "a measured one from the Crystallography Open Database"}, "values": {"plasma_frequency_eV": 4.38, "rms_fermi_velocity_1e5_m_per_s": 3.61, "resistivity_times_mean_free_path_1e-16_ohm_m2": 11.9, "lowest_plasma_frequency_eV": 4.34, "highest_plasma_frequency_eV": 4.47, "resistivity_times_mean_free_path_along_best_axis_1e-16_ohm_m2": 10.4, "resistivity_times_mean_free_path_along_worst_axis_1e-16_ohm_m2": 12.7, "spin_polarisation_of_current_percent": 42}, "ground_state": {"method": "r²SCAN", "program": "dft", "energy_above_hull_meV_per_atom": 0, "magnetic_order": "ferromagnetic"}, "notes_on_the_results": {"notes": ["The plasma frequency is 4.34 eV in the ab plane and 4.47 along c, with a root mean square of 4.38.", "The resistivity times λ is 12.7 × 10⁻¹⁶ Ω m² in the ab plane and 10.4 along c, with a harmonic mean of 11.9.", "The mean plasma frequency is 3.70 eV for the majority spin and 2.35 eV for the minority spin, which add in squares. In these sums the two spins have 0.11 and 0.41 states per eV and atom, with root-mean-square velocities of 6.72 and 2.18 × 10⁵ m/s. With one relaxation time, the current's spin polarisation is 42%, in favour of the majority spin.", "The remaining notes are on the crystal's structure and ground state.", "Learned potentials relaxed some other structures of this formula and put them higher, and DFT didn't calculate them, so one may still be lower."]}, "run_times": {"this_property": ["r²SCAN single point with band energies (6 atoms, 12×12×12 k-mesh, bands at 126 k-points, spin-polarised): 28 s on 4 vCPUs (AMD EPYC).", "r²SCAN single point with band energies, 2 runs (6 atoms, 12×12×12 k-mesh, spin-polarised): 17 s (bands at 349 k-points) and 26 s (bands at 320 k-points) on 16 vCPUs.", "BoltzTraP2, band interpolation and Boltzmann transport, 2 runs (6 atoms, 10 bands): 19 s (126 irreducible k-points) and 19 s (349 irreducible k-points) on 4 vCPUs (AMD EPYC).", "Together these used 16 vCPU-minutes."]}}